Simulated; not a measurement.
{"material": "P2₁/c La₂Si₂O₇(011), distorted by relaxation, on Im-3m Mo(110)", "what": "A dielectric film's permittivity, and the inverse capacitance of its ideal interface, calculated in r²SCAN+rVV10", "check_against_measurements": "The interface capacitance from this method failed its check against measurements, so it is only an ideal, abrupt interface's and shouldn't be taken for a real device's. On six measured capacitors it did worse than guessing, being about 60 m²/F too low for two of amorphous Al₂O₃, for which sapphire stood in, and from 7 too low to 9 too high for the others. The permittivities were far better than guessing, but also missed the bars that were set beforehand: the static one through a few crystals with soft modes, and the electronic one narrowly.", "cell": {"method": "Both lattices are from r²SCAN+rVV10 in VASP, and the electrode is strained to fit the film. This is the pair's smallest fit, whose faces needn't be those that would grow. The learned potential PET-MAD, with D3's dispersion, relaxed 32 placings and chose the endings and how the two lie. r²SCAN+rVV10 in our DFT code then relaxed the stack to 0.01 eV/Å, within any symmetry that it nearly had, and with the electrode's last 3 Å held where that potential left it. The DFT runs have no spin. It wasn't searched for unstable modes, and nothing tests whether the two would react.", "film": {"bulk_lattice_lengths_A": [5.424, 8.746, 14.177], "atoms": 132, "thickness_between_outer_atoms_A": 20.8, "plane_at_the_interface_before_relaxing": "2 La"}, "electrode": {"bulk_lattice_lengths_A": [3.149, 3.149, 3.149], "atoms": 60, "thickness_between_outer_atoms_A": 9.0, "plane_at_the_interface_before_relaxing": "12 Mo", "strain_in_the_plane": "+2.3% and −0.6%"}, "shortest_distance_across": "2.13 Å, from the electrode's Mo to the film's O"}, "warnings": ["Some of these results are doubtful; see the notes after them."], "with_frozen_ions": {"method": "r²SCAN+rVV10, with electrons and then holes drawn in by a charged sheet over the film. The ions are frozen.", "program": "our DFT code", "no_value": "The gate changed the filling of the film's own levels by more than our limit, which is 2% of the added carriers, with both electrons and holes. That says nothing of a real stack's leakage, since this functional's gaps are too narrow and the levels may belong to the film's cut faces."}, "bulk_crystal": {"method": "The dielectric response of the film's bulk crystal in r²SCAN+rVV10, along the film's normal, at 0 K and in a fixed cell", "program": "our DFT code", "known_error": "Against measurements, the electronic value was 5% too high on average (41 crystals). The static one was a median of 5% off (43), but up to 60% too high where a mode is soft, and over three times too high in rutile.", "warnings": ["Some of these results are doubtful; see the notes after them."], "pressure_at_this_lattice_GPa": -0.1, "static_permittivity": 11.3, "electronic_permittivity": 3.26, "notes_on_the_results": {"warnings": ["The static dielectric tensor may be off by 0.1% because a polar mode is soft. Rerun with .accuracy('high') and without any SCF tolerance, then compare the two tensors."]}}, "structure": {"about": "As relaxed above. The first 132 atoms are the film's.", "cell_in_the_plane_A": [[5.424, 0.0], [-0.094, 15.782]], "symbols": "La La O O O O O La O Si O O Si O Si Si O O O La O O O O La O O O Si Si O Si O O Si O La O O O O O La La La La O O O O O La O Si O O Si O Si Si O O O La O O O O La O O O Si Si O Si O O Si O La O O O O O La La La La O O O O O La O Si O O Si O Si Si O O O La O O O O La O O O Si Si O Si O O Si O La O O O O O La La Mo Mo Mo Mo Mo Mo Mo Mo Mo Mo Mo Mo Mo Mo Mo Mo Mo Mo Mo Mo Mo Mo Mo Mo Mo Mo Mo Mo Mo Mo Mo Mo Mo Mo Mo Mo Mo Mo Mo Mo Mo Mo Mo Mo Mo Mo Mo Mo Mo Mo Mo Mo Mo Mo Mo Mo Mo Mo Mo Mo", "positions_A": "4.44 8.88 37.67; 4.55 2.88 37.42; 2.89 10.54 37.45; 0.23 10.81 37.20; 1.53 2.64 37.35; 4.28 0.84 36.86; 0.77 7.69 36.99; 4.19 12.71 36.44; 3.14 4.43 36.30; 1.65 10.75 36.41; 3.30 7.67 36.11; 0.36 4.57 36.21; 1.72 3.69 36.13; 5.54 14.58 35.75; 1.74 7.94 35.71; 4.30 15.63 35.60; 1.98 12.15 35.68; 3.04 14.62 35.44; 1.60 9.53 35.32; 4.44 5.89 34.78; 1.71 3.01 34.62; 1.29 7.05 34.45; 4.79 12.23 34.37; 4.53 0.79 34.26; 1.52 13.68 33.87; 4.20 9.95 33.20; 2.96 4.90 33.14; 4.12 7.31 32.84; 1.75 3.81 33.20; 4.37 11.55 32.98; 0.39 4.67 32.89; 4.42 0.31 32.71; 0.12 15.03 32.35; 3.03 12.22 32.34; 4.27 8.74 32.13; 2.96 15.29 32.34; 1.64 6.84 32.12; 0.16 11.90 31.96; 2.10 2.84 31.97; 4.68 1.54 31.72; 5.63 8.75 31.23; 3.02 8.82 31.07; 4.27 3.84 31.05; 1.58 0.90 30.91; 4.28 13.66 30.63; 1.59 10.76 30.37; 2.90 5.76 30.16; 0.31 5.90 30.01; 1.24 13.07 29.78; 3.84 11.71 29.49; 0.30 2.68 29.53; 4.27 7.73 29.15; 2.81 15.15 29.20; 1.65 5.82 29.08; 2.90 2.43 29.22; 0.21 15.32 29.12; 1.46 14.31 28.79; 5.55 9.92 28.49; 1.53 2.96 28.52; 4.19 10.78 28.23; 1.87 7.18 28.24; 2.94 9.73 28.17; 1.64 4.53 28.10; 4.32 0.99 27.73; 1.49 13.84 27.24; 1.19 2.04 27.24; 4.65 7.78 26.85; 4.32 11.64 26.85; 1.55 8.80 26.45; 4.23 5.28 26.09; 2.94 0.01 25.97; 3.96 2.61 25.94; 1.60 14.74 25.89; 4.31 6.83 25.60; 0.24 15.60 25.66; 4.33 11.18 25.30; 5.59 10.18 24.95; 2.93 7.30 24.86; 4.23 3.97 25.13; 2.98 10.36 24.89; 1.62 2.01 25.02; 5.48 7.06 24.52; 1.94 13.81 24.62; 4.54 12.42 24.30; 5.58 3.87 24.21; 3.01 4.05 24.02; 4.18 14.75 23.79; 1.51 11.87 23.44; 4.32 8.86 23.11; 1.62 5.93 23.17; 2.87 0.95 23.10; 0.21 0.98 22.99; 1.22 8.15 22.28; 3.82 7.25 21.57; 0.20 13.65 22.16; 4.23 2.90 22.17; 2.81 10.24 21.72; 1.57 1.05 22.10; 2.75 13.41 21.81; 0.25 10.45 21.69; 1.48 9.41 21.30; 5.45 5.11 21.49; 1.41 14.06 21.15; 4.18 5.90 20.83; 1.64 2.58 21.57; 2.92 4.90 21.10; 1.56 15.69 20.98; 4.30 11.99 20.28; 1.39 8.96 19.70; 1.01 13.46 19.73; 4.69 2.76 19.73; 4.56 5.99 19.21; 1.28 3.98 19.66; 4.46 0.29 18.95; 2.77 11.04 18.72; 3.86 13.49 18.49; 1.48 10.13 18.50; 3.95 1.82 18.65; 0.22 11.11 18.51; 3.85 5.63 17.70; 5.07 4.84 17.01; 2.37 2.01 18.89; 4.19 14.89 17.82; 2.40 5.00 17.90; 1.66 12.96 17.60; 4.31 2.00 17.06; 1.50 9.34 17.07; 3.57 7.08 17.01; 5.56 14.88 16.93; 2.89 15.20 16.87; 1.06 7.09 17.37; 1.31 1.25 17.01; 4.12 1.83 6.00; 5.03 0.51 8.10; 4.12 1.83 10.33; 4.98 0.49 12.55; 4.14 1.93 14.80; 3.14 14.98 6.00; 4.05 13.67 8.10; 3.13 14.98 10.32; 4.04 13.65 12.51; 3.06 14.99 14.73; 2.25 12.35 6.00; 3.16 11.04 8.10; 2.24 12.35 10.31; 3.11 11.00 12.55; 2.23 12.29 14.56; 1.41 1.83 6.00; 2.32 0.51 8.10; 1.41 1.84 10.33; 2.32 0.49 12.54; 1.38 1.87 14.48; 0.43 14.98 6.00; 1.34 13.67 8.10; 0.42 14.98 10.32; 1.32 13.66 12.52; 0.30 14.88 14.69; 4.96 12.35 6.00; 0.45 11.04 8.10; 4.95 12.34 10.32; 0.42 11.03 12.51; 4.93 12.28 14.62; 4.07 9.72 6.00; 4.99 8.41 8.10; 4.07 9.72 10.31; 5.01 8.44 12.53; 4.11 9.70 14.62; 3.18 7.09 6.00; 4.10 5.78 8.10; 3.20 7.09 10.33; 4.13 5.78 12.54; 3.32 7.10 14.80; 2.30 4.46 6.00; 3.21 3.14 8.10; 2.31 4.46 10.33; 3.26 3.18 12.58; 2.32 4.54 14.63; 1.36 9.72 6.00; 2.27 8.41 8.10; 1.36 9.71 10.31; 2.31 8.41 12.51; 1.38 9.68 14.97; 0.47 7.09 6.00; 1.39 5.78 8.10; 0.48 7.09 10.31; 1.43 5.76 12.54; 0.58 7.13 14.51; 5.01 4.46 6.00; 0.50 3.14 8.10; 5.02 4.47 10.32; 0.48 3.16 12.52; 5.05 4.51 14.88"}, "notes_on_the_results": {"warnings": ["In the film's middle, bonds have changed by 0.06 Å rms and the spacing by +0.0%. So it is no longer quite the named crystal."]}, "run_times": ["structure search with the learned potential PET-MAD and D3 (192 atoms): 510 s on 16 vCPUs (Intel Xeon).", "r²SCAN+rVV10 relaxation of the stack in our DFT code (192 atoms): 2,026 s on 32 vCPUs (AMD EPYC).", "r²SCAN+rVV10 gating of the stack with frozen ions in our DFT code, 2 runs (192 atoms): 1,233 to 1,385 s each on 32 vCPUs (AMD EPYC).", "r²SCAN+rVV10 dielectric response of the bulk crystal in our DFT code (44 atoms): 197 s on 32 vCPUs (AMD EPYC)."]}